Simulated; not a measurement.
{"formula": "Ag3CuS2", "space_group": "I4_1/amd", "property": "relaxed structure and ground state", "method": {"name": "PBEsol", "program": "VASP 6.6.1", "in_general": "The crystal is relaxed with density functional theory in VASP, a plane-wave PAW code, using PBEsol, a GGA functional, with spin. DFT starts from a learned potential's guess (PET-MAD or PET-OMat) where that lies near the starting structure, and from the starting structure too where the guess goes far. A few collinear magnetic orders are tried wherever a moment survives, and the relaxation keeps the starting symmetry unless such an order lowers it. All this is at 0 K, for perfectly ordered crystals, without zero-point energy, spin–orbit coupling, a Hubbard U or long-range dispersion forces. VASP gives the energies, forces and stresses, and our own optimiser moves the atoms and the cell, with the stress corrected for the finite cutoff."}, "values": {"volume_Å3_per_atom": 17.1, "density_g_per_cm3": 7.3, "formation_energy_eV_per_atom": -0.046, "band_gap_eV": 0.0, "magnetic_order": "none"}, "structure": {"origin_choice": 2, "cell": {"a": 8.168, "c": 12.303}, "sites": [["Ag", "8c", 0, 0, 0], ["Ag", "16g", 0.3143, 0.5643, 0.875], ["Cu", "8e", 0, 0.25, 0.2295], ["S", "16h", 0, -0.0138, 0.2146]], "relaxed_in": "PBEsol", "starting_structure": "a measured one from the Crystallography Open Database", "before_relaxation": {"space_group": "I4_1/amd", "origin_choice": 2, "cell": {"a": 8.671, "c": 11.757}, "sites": [["Ag", "8c", 0, 0, 0], ["Ag", "16g", 0.3119, 0.5619, 0.875], ["Cu", "8e", 0, 0.25, 0.2153], ["S", "16h", 0, 0.001, 0.2125]]}}, "measured": ["Measured at an unlisted temperature: a = 8.671 Å and c = 11.757 Å (Baker et al., Australian Journal of Chemistry, 1992; COD 9012598). The relaxed volume is 7.1% smaller. In the measured cell, the relaxed fractional coordinates put every atom within 0.17 Å of its measured place. One Ag atom's 2 nearest Cu in the measured crystal lie at a mean of 2.97 Å, and in the relaxed one the same atoms lie at a mean of 2.79 Å. Either the calculation or the measurement may be at fault, since published coordinates are often much less sure than the cell."], "notes_on_the_results": {"notes": ["Relaxed Ag₃CuS₂: space group I4_1/amd, 24 atoms in the primitive cell, 17.10 Å³ per atom, 7.30 g/cm³", "Neighbours: Ag1 has 6 S (2 at 2.64 and 4 at 2.84 Å) and 4 Ag at 3.04 Å [AgS₆ octahedron, angles 79 to 101°]. Ag2 has 4 S (2 at 2.57 and 2 at 2.87 Å), 4 Cu (2 at 2.79 and 2 at 3.25 Å) and 6 Ag (2 at 3.03, 2 at 3.04 and 2 at 3.25 Å). Cu has 2 S at 2.16 Å (170° apart) and 8 Ag (4 at 2.79 and 4 at 3.25 Å). S has 1 Cu at 2.16 Å and 7 Ag at 2.57 to 2.87 Å. The shortest Cu–Cu distance is 3.58 Å.", "Formation energy: −0.046 eV per atom, from fcc Ag (space group Fm-3m), fcc Cu (space group Fm-3m) and orthorhombic S₈ (space group Fddd).", "Magnetism: no moments. No lower state came from starting with parallel spins.", "Band gap (PBEsol): none, as the valence and conduction bands overlap, by at least 0.06 eV. The density of states at the Fermi level, averaged over about 0.1 eV, is under 0.02 per eV per atom."]}, "run_times": {"this_calculation": ["VASP, PBEsol single point, 4 runs (24 atoms): from 95 s (75 k-points, light settings) to 4.5 min (5×5×5 k-mesh) on 32 vCPUs (AMD EPYC), summing to 11 min.", "The learned potential PET-OMat, finite-difference Hessian to precondition DFT's relaxation, 2 runs (24 atoms): 11 to 15 s each on 4 vCPUs (AMD EPYC).", "VASP, PBEsol relaxation, 2 runs (24 atoms): 4.7 min (75 k-points, 3 steps) and 7.2 min (3×3×3 k-mesh, 9 steps) on 32 vCPUs.", "VASP, PBEsol single point with band energies (24 atoms, 5×5×5 k-mesh, bands at 180 k-points): 14 min on 32 vCPUs (AMD EPYC).", "Together these used 19 vCPU-hours."]}}